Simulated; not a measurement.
{"formula": "LaBiOS2", "space_group": "P4/nmm", "property": "band gap under pressure", "method": {"name": "r²SCAN+rVV10, from cells of slightly less and more volume with the shape and atoms relaxed, at 0 K", "program": "dft", "known_error": "In our tests of r²SCAN on nine mostly stiff crystals without moments, the gap's dE/d ln V was on average 1.0 eV from the measured one and its dE/dP 7 meV per GPa, though a soft crystal's error per GPa can be many times that."}, "notes": ["Its molecules, chains or layers are only weakly bound to one another, so the modulus, and any slope per GPa, is rough.", "The remaining notes are on the crystal's structure and ground state.", "The ground state's two gaps alone don't show whether spin–orbit coupling has inverted the bands.", "Without spin–orbit coupling, the gap in r²SCAN+rVV10 of a compound of Pb, Bi or Po can be far wider than the real one, as it is in PbTe and Bi₂Te₃.", "With spin–orbit coupling a gap in r²SCAN+rVV10 is usually too narrow, unless the bands are inverted, so it needn't be nearer the real one than the gap without."], "caution": "Some of these results are doubtful; see the notes after them.", "structure": {"origin_choice": 2, "cell": {"a": 4.031, "c": 13.976}, "sites": [["La", "2c", 0.25, 0.25, 0.0895], ["Bi", "2c", 0.25, 0.25, 0.6303], ["O", "2a", 0.75, 0.25, 0], ["S", "2c", 0.25, 0.25, 0.3902], ["S", "2c", 0.25, 0.25, 0.8084]], "relaxed_in": "r²SCAN+rVV10", "starting_structure": "a calculated one from the Materials Project"}, "values": {"gap_slope_with_pressure_meV_per_GPa": -24.9, "gap_slope_with_log_volume_eV": 1.6, "least_direct_gap_slope_with_log_volume_eV": 1.58, "hydrostatic_bulk_modulus_GPa": 64.1}, "ground_state": {"method": "r²SCAN+rVV10", "program": "dft", "energy_above_hull_meV_per_atom": 0, "band_gap_eV": 1.02, "band_gap_with_spin_orbit_eV": 0.48, "magnetic_order": "none"}, "notes_on_the_results": {"notes": ["With 2% less and more volume (steps of 0.02 in ln V), and the shape and atoms relaxed, the pressure changes by +1.35 and −1.22 GPa, which is a bulk modulus of 64.1 GPa. Each 1% of volume changes a by 0.21% and c by 0.58%.", "The r²SCAN+rVV10 gap changes by −32 meV when squeezed and by +32 meV when stretched, so dE/d ln V is 1.60 eV and dE/dP is −24.9 meV per GPa.", "The gap stays direct, so the least direct gap has nearly the same slope.", "Its elastic constants didn't settle whether the structure is mechanically stable, and these results are for it with its symmetry kept.", "Spin–orbit coupling more than halves the gap in r²SCAN+rVV10, so these values, which leave it out, may be far off.", "The remaining notes are on the crystal's structure and ground state.", "Learned potentials relaxed some other structures of this formula and put them higher, and DFT didn't calculate them, so one may still be lower."]}, "run_times": {"this_property": ["r²SCAN+rVV10 relaxation in a fixed cell, 5 runs (10 atoms, 243 k-points): from 7 s (3 steps) to 15 s (5 steps) on 16 vCPUs (AMD EPYC), summing to 56 s.", "r²SCAN+rVV10 single point with band energies, 3 runs (10 atoms): from 11 s (36 k-points, bands at 34 k-points) to 12 s (50 k-points, bands at 34 k-points) on 4 vCPUs (AMD EPYC), summing to 34 s.", "Together these used 17 vCPU-minutes."]}}